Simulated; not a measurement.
{"formula": "IrSbBr6", "space_group": "C2", "property": "Mössbauer parameters", "of": {"nucleus": "193Ir"}, "method": {"name": "r²SCAN+rVV10", "program": "dft", "known_error": "These runs use's own PAW data, which differ from the ground state's."}, "notes": ["Spin–orbit coupling is left out, which can move the gradients at and beside Ir and Sb. In our tests it moved some heavy elements' by next to nothing, and Bi's in Bi₂Se₃ by over half.", "The remaining notes are on the crystal's structure and ground state.", "In our tests on compounds of Rh, Ir, Pd, Pt or Au with oxygen or a halogen, the gap in r²SCAN+rVV10 was typically 30 to 50% narrower than HSE06's, which may itself be too wide."], "structure": {"cell": {"a": 6.722, "b": 11.672, "c": 6.533, "beta": 109.68}, "sites": [["Ir", "2a", 0, 0, 0], ["Sb", "2a", 0, 0.3326, 0], ["Br", "4c", 0.225, 1.0021, 0.7638], ["Br", "4c", 0.2303, 0.1475, 0.2476], ["Br", "4c", 0.2256, 0.85, 0.2438]], "relaxed_in": "r²SCAN+rVV10", "starting_structure": "a calculated one from the Open Quantum Materials Database"}, "values": {"sites": {"Ir": {"isomer_shift_mm_per_s": -1.97, "quadrupole_splitting_mm_per_s": 0.3, "Vzz_1e21_V_per_m2": 1.76, "asymmetry": 0.75, "Vzz_axis": "at 72° to its shortest bond (to Br)"}}}, "ground_state": {"method": "r²SCAN+rVV10", "program": "dft", "energy_above_hull_meV_per_atom": 41, "magnetic_order": "none"}, "notes_on_the_results": {"notes": ["The parameters are for atoms at rest. Velocities are for the γ ray of 73 keV. The splitting has the sign of eQVzz, for the ground level's tabulated quadrupole moment Q of +751 mb (Stone, IAEA, INDC(NDS)-0833, 2021).", "By Löwdin's projections in the DFT code, Ir's d orbitals hold 7.80 electrons, and dxy + dx²−y² − (dxz + dyz)/2 − dz² is +0.04, with z along the axis of Vzz. These counts move charge from anions to cations, so they compare only between sites with like neighbours, and to about 0.03 electron. A positive imbalance makes Vzz more positive, but uneven p orbitals, which aren't counted, often outweigh it.", "The isomer shift is against Ir metal, from the density at the nucleus by a straight line that is fitted to the measured shifts of 7 sites. So few sites make the known error itself unsure, and five of them are complex ions, which we calculated in salts of our own choice."]}, "run_times": {"this_property": ["r²SCAN+rVV10 single point with electric field gradients (8 atoms, 180 k-points): 15 s on 4 vCPUs (Intel Xeon).", "r²SCAN+rVV10 single point (8 atoms, 180 k-points): 63 s on 4 vCPUs (Intel Xeon).", "Together these used 5.2 vCPU-minutes."]}}